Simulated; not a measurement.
{"formula": "Ba6IrPt2", "space_group": "R-3", "property": "electric field gradients and quadrupole couplings", "method": {"name": "r²SCAN", "program": "dft", "known_error": "These runs use's own PAW data, which differ from the ground state's."}, "notes": ["The gradients are for atoms at rest. Vzz is the tensor's principal value of largest size. A coupling is the size of eQVzz/h, for the isotope's tabulated quadrupole moment Q (Stone, IAEA, INDC(NDS)-0833, 2021).", "Spin–orbit coupling is left out, which can move the gradients at and beside Ir and Pt. In our tests it moved some heavy elements' by next to nothing, and Bi's in Bi₂Se₃ by over half.", "We haven't compared a gradient at Pt with measurement, so the known error doesn't cover it."], "caution": "Some of these results are doubtful; see the notes after them.", "values": {"sites": {"Ba": {"Vzz_1e21_V_per_m2": -5.2, "asymmetry": 0.61, "isotope": "137Ba", "quadrupole_coupling_size_MHz": 29.7, "highest_NQR_line_MHz": 15.7}, "Ir": {"Vzz_1e21_V_per_m2": -2.83, "asymmetry": 0.0, "Vzz_axis": "along c", "isotope": "191Ir", "quadrupole_coupling_size_MHz": 55.8, "highest_NQR_line_MHz": 27.9}, "Pt": {"Vzz_1e21_V_per_m2": -5.21, "asymmetry": 0.0}}}, "structure": {"cell": {"a": 7.862, "c": 22.433}, "sites": [["Ba", "18f", 0.0107, 0.3123, 0.9152], ["Ir", "3a", 0, 0, 0], ["Pt", "6c", 0, 0, 0.1753]], "relaxed_in": "r²SCAN", "starting_structure": "a calculated one from the Alexandria database"}, "ground_state": {"method": "r²SCAN", "program": "dft", "energy_above_hull_meV_per_atom": 60, "magnetic_order": "none", "kind_of_order_is_decided_in_this_method": false}, "notes_on_the_results": {"notes": ["By Löwdin's projections in the DFT code, Ir's d orbitals hold 8.35 electrons, and dxy + dx²−y² − (dxz + dyz)/2 − dz² is +0.01, with z along the axis of Vzz. These counts move charge from anions to cations, so they compare only between sites with like neighbours, and to about 0.03 electron. A positive imbalance makes Vzz more positive, but uneven p orbitals, which aren't counted, often outweigh it.", "The gradient at Pt is what is left of large parts that cancel.", "The gradient at Ir is less sure than the known error says.", "At Ba and Pt, a coarser mesh of k-points may change the gradient by up to a quarter, or by 0.04 × 10²¹ V/m² where it is small."]}, "run_times": {"this_property": ["r²SCAN single point with electric field gradients (9 atoms, 11×11×11 k-mesh): 89 s on 16 vCPUs (Intel Xeon).", "r²SCAN single point with electric field gradients on a coarser k-mesh as a check (9 atoms, 448 k-points): 27 s on 4 vCPUs (AMD EPYC).", "r²SCAN single point (9 atoms, 245 k-points): 10 s on 16 vCPUs (AMD EPYC).", "Together these used 28 vCPU-minutes."]}}